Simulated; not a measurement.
{"formula": "Tb2NiAs2", "space_group": "P6_3/mmc", "property": "plasma frequency and Fermi velocity", "method": {"name": "r²SCAN", "program": "Our DFT code and BoltzTraP2 26.3.1", "known_error": "In our tests on 28 metals, its plasma frequencies missed the measured ones by 13% in the median and were mostly too high, most of all in the magnets Fe and FeSn, at 1.7 and 2.6 times the measured."}, "notes": ["BoltzTraP2 interpolated the bands from 224 irreducible k-points. The sums over the Fermi surface are at 300 K, without spin–orbit coupling. The plasma frequency is Drude's, unscreened. All electrons are taken to have one mean free path λ, which isn't calculated. Correlations that make electrons heavier are left out.", "The remaining notes are on the crystal's structure and ground state.", "Tb is calculated as trivalent, with its 4f electrons held in the core, so their moment and levels are left out. Its PAW file is pslibrary's, regenerated with an added f projector that was set by agreement with VASP."], "structure": {"cell": {"a": 4.086, "c": 14.331}, "sites": [["Tb", "4f", "1/3", "2/3", 0.6175], ["Ni", "2b", 0, 0, 0.25], ["As", "2a", 0, 0, 0], ["As", "2c", "1/3", "2/3", 0.25]], "relaxed_in": "r²SCAN", "starting_structure": "a calculated one from the Materials Project"}, "values": {"plasma_frequency_eV": 2.07, "rms_fermi_velocity_1e5_m_per_s": 3.8, "resistivity_times_mean_free_path_1e-16_ohm_m2": 47.0, "lowest_plasma_frequency_eV": 1.57, "highest_plasma_frequency_eV": 2.28, "resistivity_times_mean_free_path_along_best_axis_1e-16_ohm_m2": 39.9, "resistivity_times_mean_free_path_along_worst_axis_1e-16_ohm_m2": 73.1}, "ground_state": {"method": "r²SCAN", "program": "our DFT code", "energy_above_hull_meV_per_atom": 28, "magnetic_order_without_4f_moments": "none"}, "notes_on_the_results": {"notes": ["The plasma frequency is 2.28 eV in the ab plane and 1.57 along c, with a root mean square of 2.07. On their own k-mesh, these sums have 0.23 states per eV and atom at the Fermi level.", "The resistivity times λ is 39.9 × 10⁻¹⁶ Ω m² in the ab plane and 73.1 along c, with a harmonic mean of 47.0."]}, "run_times": {"this_property": ["Our DFT code, r²SCAN single point with band energies (10 atoms, 300 k-points, bands at 57 k-points): 23 s on 4 vCPUs (AMD EPYC).", "Our DFT code, r²SCAN single point with band energies, 4 runs (10 atoms, 300 k-points): from 8 s (bands at 90 k-points) to 15 s (bands at 320 k-points) on 16 vCPUs (AMD EPYC), summing to 48 s.", "BoltzTraP2, band interpolation and Boltzmann transport, 3 runs (10 atoms, 6 bands): from 4 s (57 irreducible k-points) to 4 s (224 irreducible k-points) on 4 vCPUs (AMD EPYC), summing to 12 s.", "Together these used 15 vCPU-minutes."]}}